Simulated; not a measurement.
{"formula": "SrYCuTe3", "space_group": "P2_1/m", "property": "spin–orbit splittings at the band edges", "method": {"name": "r²SCAN with spin–orbit coupling", "program": "dft", "known_error": "In our tests on 11 semiconductors with no atom heavier than tellurium, r²SCAN's split-off energies were typically 5% under the measured ones (in Carrier and Wei, arXiv:cond-mat/0403409), while its gaps are usually too narrow, and its spin splittings have had only one test against measurement (Sakano et al., arXiv:1205.3005)."}, "notes": ["The bands, and so the gap, were made self-consistent with spin–orbit coupling, with no atom moved.", "The crystal has an inversion, which with time reversal keeps every level twofold, so no band's spins are split.", "The remaining notes are on the crystal's structure and ground state.", "r²SCAN+rVV10 puts Cu's and Ag's filled d levels too high, so such a compound's gap is typically 0.6 to 1.1 eV too narrow, and can close."], "caution": "Some of these results are doubtful; see the notes after them.", "structure": {"cell": {"a": 9.071, "b": 4.318, "c": 9.628, "beta": 103.74}, "sites": [["Sr", "2e", 0.1855, 0.25, 0.2452], ["Y", "2e", 0.674, 0.25, 0.1634], ["Cu", "2e", 0.0746, 0.25, 0.5771], ["Te", "2e", 0.0977, 0.25, 0.8629], ["Te", "2e", 0.5643, 0.25, 0.8312], ["Te", "2e", 0.7756, 0.25, 0.484]], "relaxed_in": "r²SCAN+rVV10", "starting_structure": "a calculated one from the Open Quantum Materials Database"}, "values": {"r²SCAN_gap_without_the_coupling_eV": 0.58, "r²SCAN_gap_with_the_coupling_eV": 0.51, "valence_top_at": "Γ", "conduction_bottom_at": "Γ", "valence_spin_splitting_meV": 0, "valence_spin_splitting_coefficient_α_eV_Å": 0, "conduction_spin_splitting_meV": 0, "conduction_spin_splitting_coefficient_α_eV_Å": 0}, "ground_state": {"method": "r²SCAN+rVV10", "program": "dft", "energy_above_hull_meV_per_atom": 15, "magnetic_order": "none"}, "notes_on_the_results": {"notes": ["Without the coupling, the valence edge at Γ has three levels within 522 meV. With it, the second pair of levels there lies 284 meV lower than the first, and the third 677 meV lower. The closest fit to one threefold level has a split-off energy of 394 meV. That doesn't count as a value, since levels so far apart may be unrelated, and fit by chance.", "Without the coupling, the conduction edge isn't a threefold level that lies clear of the other bands, so it gets no split-off energy.", "The remaining notes are on the crystal's structure and ground state.", "The crystal's relaxation moved far from the starting structure.", "The crystal lies 15 meV per atom above another structure of this formula, one from our own calculations in space group Cmcm."]}, "run_times": {"this_property": ["r²SCAN single point, 2 runs (12 atoms): 16 s (24 k-points) and 34 s (100 k-points) on 4 vCPUs (Intel Xeon).", "r²SCAN single point with band energies (12 atoms, 72 k-points, bands at 135 k-points): 32 s on 16 vCPUs (Intel Xeon).", "r²SCAN single point with band energies (12 atoms, 72 k-points, bands at 23 k-points): 44 s on 4 vCPUs (Intel Xeon).", "r²SCAN+SOC single point with band energies (12 atoms, 40 k-points, with a search for the band edges over many further k-points): 30 s on 16 vCPUs (Intel Xeon).", "Together these used 23 vCPU-minutes."]}}